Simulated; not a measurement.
{"material": "amorphous In₂O₃", "defect": "Zr in place of In", "method": "These results are calculated by density functional theory, in the hybrid HSE06 unless a key names another functional. The film is modelled by 6 periodic cells, with no surface, which were chosen from 8 for a low energy and a wide gap. First the learned potential PET-MAD-S 1.6 quenched them from the melt at about 60 K/ps, with springs to keep hot anions from pairing. r²SCAN then aged each by keeping whichever of over 100 local disturbances lowered it, and r²SCAN+rVV10 relaxed it to zero stress. Plain r²SCAN then relaxed its atoms once more. Each site is a random In atom of a cell. The film only relaxes about the defect, and isn't melted or annealed with it, so an impurity that was there during growth may be bonded otherwise. Our plane-wave PAW DFT code relaxed each charge at fixed volume and spin, first in r²SCAN (500 eV) from distorted starts and from the neighbouring charges' structures, and then in HSE06 (450 eV) from the best of those, at the k-point (¼, ¼, ¼), with Γ too for the band edges. Spin–orbit coupling and zero-point motion are left out. Charged cells have Kumagai and Oba's correction, and vertical levels that of Gake et al., both in our own code, with the film's dielectric constants from perturbation theory in r²SCAN, at Γ in one to three of its cells.", "known_error": "In our tests, mostly on vacancies, H and main-group guests in oxides and nitrides, a site's thermodynamic level in HSE06 moved by 0.05 eV in VASP at the same structures (root mean square), by 0.2 in a cell four times as large, and by 0.2 with 60% more starts, which moved a mean of six sites by 0.1. Most hardly moved, and a few by 1 eV or more. Those starts moved HSE06's vertical levels by 0.4 eV, and formation energies in both HSE06 and r²SCAN by 0.2, apart from two sites in Si₃N₄. Where we compared them, HSE06's gaps of such cells lay from about 1.5 eV under measured ones (SiO₂ and AlN) to about 1 over (Nb₂O₅), so whether a level near an edge is in a real film's gap isn't settled.", "check_against_measurements": "In HSE06, eleven vertical levels in amorphous oxides were 0.9 eV from measured absorption, photoemission and detrapping energies (root mean square), which misses our bar of 0.6, though an absorption also has the attraction that these leave out. The error in a change was 1.2 eV, against 2.1 for predicting none. HSE06's thermodynamic levels in two silicate glasses failed against redox potentials in melts: under 80% of pairs were in order, and changes were worse than predicting none. A melt compensates each charge and these cells don't, and the errors follow the defect's charge, by about 1 eV for each unit.", "definitions": "A level is the Fermi level at which two relaxed charges are equal in energy, whatever barrier lies between them. A vertical level keeps the atoms of its first charge, and has no attraction between electron and hole. Each method's edges are its own highest filled and lowest empty levels of the same cell with nothing added. They can be tail states, and they and the film's own traps can lie on the miscoordinated atoms that a fast quench leaves. U is the level at which a charge gains an electron less that at which it loses one. It is given only at sites where every carrier is on or beside the defect, and the spin on the Zr changes in both steps with no bond between anions made or broken, so its mean needn't be the difference of the mean levels. A carrier counts as spread if under about half of it lies in a sphere of 15 atoms' volume. So small a cell can't hold a shallow, hydrogen-like state. A state with no unpaired electron is spin-restricted. Each method has its own state of each charge, which is the lowest that it found, except that one with a spread carrier has to be 0.7 eV lower to count, and one with a carrier trapped elsewhere 0.5 eV. Charges that weren't tried can be lower, as the film itself can trap further carriers. A bond is any contact within 0.45 Å of the covalent radii's sum that no third atom bridges at over 80°. Formation energies have the Fermi level at the method's own valence edge, and exchange atoms with ω-Zr and tetragonal In. They leave out what the glass itself gained, where undoing the defect shows a gain. If the Zr held all the change, its formal valence would be the charge plus 3. An atom's spin or share is that in its Voronoi cell.", "charges_tried": ["+1", "0", "−1"], "site": "2 of 6", "place_angstrom": [9.64, 7.81, 4.27], "bonds_of_the_In_that_was_there_in_r2scan": "O at 2.11, O at 2.12, O at 2.14, O at 2.15, O at 2.24 Å", "the_host_cells_atoms_by_number_of_bonds_in_r2scan": {"In": {"5": 19, "6": 22, "7": 1}, "O": {"3": 18, "4": 45}}, "structure_before_relaxing_made_from_the_r2scan_host": {"lattice_angstrom": [[11.011, 0.068, -0.165], [0.068, 11.144, -0.133], [-0.165, -0.133, 11.095]], "positions_angstrom": {"In1": [7.03, -0.02, 6.07], "In2": [4.35, 1.04, 2.38], "In3": [1.5, 3.74, 6.11], "In4": [4.07, 0.59, 5.66], "In5": [9.76, 1.9, 5.85], "In6": [2.06, 3.99, 1.46], "In7": [8.96, 6.76, 9.19], "In8": [4.43, 3.68, 4.16], "In9": [1.28, 1.37, 3.25], "In10": [10.32, 9.56, 10.02], "In11": [4.22, 0.92, 9.65], "In12": [7.34, 2.62, 3.41], "In13": [8.69, 1.76, 9.04], "In14": [-0.02, 4.13, 9.11], "In15": [7.25, 8.34, 1.1], "In16": [4.7, 8.83, 3.57], "In17": [3.18, 4.11, 9.5], "In18": [10.09, 4.4, 3.82], "In19": [7.63, 0.73, 0.72], "In20": [4.25, 5.98, 6.35], "In21": [1.49, 9.85, 4.96], "In22": [9.9, 9.94, 6.85], "In23": [6.92, 6.03, 3.45], "In24": [5.56, 6.45, 9.33], "In25": [1.92, 6.56, 4.07], "In26": [0.68, 6.75, 7.15], "In27": [6.13, 3.58, 0.26], "In28": [6.62, 7.95, 6.31], "In29": [1.81, 6.92, 10.54], "In30": [9.26, 10.92, 3.19], "In31": [5.74, 3.12, 7.5], "In32": [9.79, 3.22, 0.81], "In33": [10.13, 6.5, 1.19], "In34": [7.06, 9.64, 9.37], "In35": [8.12, 4.97, 6.66], "In36": [1.24, 9.05, 1.87], "In37": [1.43, 0.95, 7.62], "In38": [1.14, 0.89, 10.77], "In39": [4.53, 5.98, 1.22], "In40": [3.15, 8.77, 7.74], "In41": [4.33, 9.76, 0.11], "O42": [5.11, 10.19, 2.05], "O43": [9.52, 5.24, 10.54], "O44": [8.65, 11.01, 9.92], "O45": [2.85, 0.16, 3.95], "O46": [2.54, 7.28, 6.13], "O47": [4.61, 4.86, 8.09], "O48": [2.59, 8.57, 3.64], "O49": [8.52, 7.2, 2.42], "O50": [8.08, 10.14, 1.71], "O51": [0.18, 7.49, 3.02], "O52": [2.35, 1.99, 9.32], "O53": [7.79, 3.33, 7.94], "O54": [5.53, 1.05, 7.16], "O55": [5.88, -0.08, 10.57], "O56": [8.72, 9.61, 4.87], "O57": [3.71, 6.19, 10.29], "O58": [3.35, 0.65, 0.51], "O59": [6.16, 1.99, 1.69], "O60": [5.39, 7.1, 4.83], "O61": [9.91, 8.45, 8.28], "O62": [7.83, 2.53, 10.87], "O63": [9.98, 5.62, 7.68], "O64": [8.27, 4.38, 2.69], "O65": [6.4, 5.63, 0.02], "O66": [8.12, 6.62, 5.2], "O67": [0.27, 2.66, 4.56], "O68": [1.69, 4.87, 7.91], "O69": [3.0, 2.7, 2.93], "O70": [0.55, 10.55, 0.57], "O71": [0.06, 2.7, 7.42], "O72": [5.48, 9.96, 5.2], "O73": [7.41, 9.51, 7.35], "O74": [1.59, 7.82, 8.71], "O75": [5.72, 7.46, 2.23], "O76": [2.99, 4.85, 5.04], "O77": [5.36, 1.8, 4.26], "O78": [8.74, 3.63, 5.21], "O79": [0.32, 10.54, 3.27], "O80": [2.81, 2.13, 6.41], "O81": [2.68, 5.85, 2.25], "O82": [4.92, 7.66, 7.63], "O83": [0.08, 0.13, 6.09], "O84": [0.31, 5.56, 5.18], "O85": [8.73, 0.65, 7.25], "O86": [5.87, 4.4, 5.75], "O87": [5.76, 8.32, 10.48], "O88": [10.94, 4.69, 1.92], "O89": [8.12, 1.07, 4.62], "O90": [10.43, 2.46, 10.0], "O91": [9.04, 1.66, 2.17], "O92": [0.21, 7.83, 0.25], "O93": [3.97, 3.93, 0.47], "O94": [3.68, 10.12, 9.2], "O95": [0.08, 8.41, 5.86], "O96": [0.82, 2.22, 1.38], "O97": [8.41, 8.28, 10.51], "O98": [1.36, 4.76, 10.62], "O99": [7.26, 6.47, 7.96], "O100": [0.39, 10.95, 8.88], "O101": [2.91, 8.42, 0.78], "O102": [5.14, 2.74, 9.5], "O103": [5.55, 4.65, 2.72], "O104": [2.72, 10.44, 6.56], "Zr105": [9.64, 7.81, 4.27]}}, "gap_in_hse06_ev": 2.09, "gap_in_r2scan_ev": 1.08, "levels": [{"charges": "+1/0", "above_valence_edge_in_hse06_ev": null, "below_conduction_edge_in_hse06_ev": null, "notes_on_hse06": ["Here there is no value, as a carrier is spread over the cell at charge 0."]}, {"charges": "0/−1", "above_valence_edge_in_hse06_ev": null, "below_conduction_edge_in_hse06_ev": null, "notes_on_hse06": ["Here there is no value, as a carrier is spread over the cell at charge 0 and −1."]}], "states_in_hse06": [{"charge": "+1", "unpaired_electrons": 0, "lowest_of_the_charges_tried_at_fermi_levels": "throughout the gap", "formation_energy_in_r2scan_ev": -6.61, "correction_included_in_hse06_ev": 0.13, "bonds_of_the_added_Zr": "O at 1.96, O at 2.07, O at 2.11, O at 2.12, O at 2.25, O at 2.32 Å", "unpaired_electrons_tried_in_either_method": [0], "starts": {"HSE06": 1, "r²SCAN": 6}, "largest_force_ev_per_angstrom": 0.016, "relaxed_positions_of_atoms_that_moved_over_0.15_angstrom": {"In3": [1.6, 3.63, 6.16], "In10": [10.23, 9.53, 10.13], "In22": [10.18, 10.04, 7.09], "O51": [0.13, 7.67, 3.03], "O54": [5.66, 1.06, 7.08], "O56": [8.79, 9.47, 4.62], "O64": [8.18, 4.37, 2.84], "O80": [2.95, 2.1, 6.49], "O84": [0.05, 5.88, 5.03]}}, {"charge": "0", "unpaired_electrons": 1, "carriers": "some spread over the cell", "bonds_of_the_added_Zr": "O at 1.96, O at 2.07, O at 2.11, O at 2.12, O at 2.25, O at 2.32 Å", "atoms_with_most_spin": [{"atom": "In9", "spin": 0.02, "from_the_added_atom_angstrom": 5.8, "bonds": "O at 2.10, O at 2.11, O at 2.12, O at 2.16, O at 2.19 Å"}], "unpaired_electrons_tried_in_either_method": [1], "starts": {"HSE06": 2, "r²SCAN": 7}, "largest_force_ev_per_angstrom": 0.01, "relaxed_positions_of_atoms_that_moved_over_0.15_angstrom": {"In3": [1.61, 3.63, 6.16], "In10": [10.23, 9.53, 10.13], "In22": [10.17, 10.04, 7.09], "O51": [0.13, 7.67, 3.03], "O56": [8.79, 9.47, 4.62], "O64": [8.19, 4.38, 2.83], "O80": [2.96, 2.1, 6.5], "O84": [0.05, 5.89, 5.03]}}, {"charge": "−1", "unpaired_electrons": 0, "carriers": "some spread over the cell", "bonds_of_the_added_Zr": "O at 1.96, O at 2.06, O at 2.10, O at 2.12, O at 2.25, O at 2.31 Å", "unpaired_electrons_tried_in_either_method": [0, 2], "starts": {"HSE06": 2, "r²SCAN": 10}, "largest_force_ev_per_angstrom": 0.039, "relaxed_positions_of_atoms_that_moved_over_0.15_angstrom": {"In3": [1.61, 3.64, 6.16], "In22": [10.15, 10.03, 7.08], "O51": [0.14, 7.67, 3.03], "O56": [8.79, 9.46, 4.63], "O80": [2.96, 2.1, 6.51], "O84": [0.05, 5.89, 5.04]}}]}